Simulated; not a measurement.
{"formula": "Ag3P11", "space_group": "Cm", "property": "second-order optical susceptibility", "method": {"name": "r²SCAN perturbation theory to third order, for the electrons at low frequency with the ions held", "program": "The DFT code, with our own scripts for the figures over directions", "known_error": "In our tests on CdTe, ZnGeP₂, GaAs and ZnO, whose gaps in r²SCAN are under 1.5 eV, the largest entries were 1.2, 1.2, 1.35 and 3.2 times those measured with infrared light (ZnO's by Zu et al., arXiv:2304.14532), and a smaller entry was far rougher."}, "notes": ["The response has local fields but no excitons, and keeps r²SCAN's own gap, which is about 1.1 eV on its k-mesh, though a mesh can miss the band edges.", "d is half of χ⁽²⁾, in Voigt's notation with x along a, y along b and z normal to both. Symmetry, and Kleinman's at low frequency, gives the entries that aren't listed, and all change sign in the inverted crystal.", "A powder's d is Kurtz and Perry's root mean square over orientations, which ignores phase matching. The largest d is a size, without its sign."], "structure": {"cell": {"a": 13.049, "b": 7.587, "c": 6.637, "beta": 118.92}, "sites": [["Ag", "2a", 0, 0, 0], ["Ag", "2a", 0.2921, 0, 0.0269], ["Ag", "2a", 0.589, 0, 0.7982], ["P", "2a", 0.0832, 0, 0.7245], ["P", "2a", 0.4917, 0, 0.0485], ["P", "2a", 0.8104, 0, 0.0399], ["P", "4b", 0.0209, 0.2443, 0.5272], ["P", "4b", 0.0802, 0.2713, 0.2622], ["P", "4b", 0.2627, 0.3507, 0.498], ["P", "4b", 0.3333, 0.2775, 0.2676]], "relaxed_in": "r²SCAN", "starting_structure": "a measured one from the Crystallography Open Database"}, "values": {"powder_d_pm_per_V": 28.0, "largest_d_with_pump_and_harmonic_polarised_alike_pm_per_V": 42.1, "light_polarised_for_that_d": "at θ = 61° from z and φ = 105° from x", "d_pm_per_V": {"d32": -38.8, "d33": 33.8, "d11": 12.5, "d12": 9.55, "d13": 4.32, "d31": -3.69}, "refractive_indices_for_light_polarised": {"at θ = 5° from z and φ = 180° from x": 3.168, "along b": 3.265, "at θ = 85° from z and φ = 0° from x": 3.301}, "miller_ratio_pm_per_V": 0.032}, "ground_state": {"method": "r²SCAN", "program": "dft", "energy_above_hull_meV_per_atom": 0, "magnetic_order": "none"}, "notes_on_the_results": {"notes": ["Miller's ratio is the powder's d over the cube of the mean linear susceptibility. The run bounds its own numerical error at 0.12 pm/V in an entry of d.", "The remaining notes are on the crystal's structure and ground state.", "At its size, the gap in r²SCAN is typically 20 to 40% too narrow, by our tests, and can be under half the real one."]}, "run_times": {"this_property": ["r²SCAN DFPT Raman tensors and χ⁽²⁾ with their ground state (14 atoms, 36 k-points, 252-point k-mesh for the density and further k-points of its own for the field's response): 6.5 min on 16 vCPUs (AMD EPYC)."]}}